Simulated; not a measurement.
{"formula": "Eu5Sn3S12", "space_group": "Pmc2_1", "property": "Bader charges", "method": {"name": "r²SCAN, with Bader's analysis of the density", "program": "our DFT code", "known_error": "In our tests on over 100 crystals, our DFT code's and VASP's mean charges of an element differed by 0.01 e in the median, and by about 0.3 e at most, in perchlorates, where our DFT code's match a calculation with all the electrons."}, "notes": ["Sites are numbered by element in the order of the structure's list, and are given only where an element's atoms differ by 0.05 e or more.", "A Bader charge is not an oxidation state: in a salt it's usually smaller, and in an alloy it also counts how the atoms share the space.", "Our own script averages the atoms' charges, and gives any maximum of the density on a bond between two like atoms of a non-metal or metalloid to those atoms.", "Electrons between the atoms, as in an electride, count as an atom's unless the density has a maximum there.", "The values leave out spin–orbit coupling.", "The remaining notes are on the crystal's structure and ground state.", "r²SCAN can make the volume of a compound of divalent Eu 5% too small.", "r²SCAN can choose the wrong magnetic order in a metal."], "caution": "The crystal's structure or ground state is in some doubt; see the notes after the results.", "values": {"mean_charges_e": {"Eu": 1.69, "Sn": 1.67, "S": -1.12}, "charges_of_unlike_sites_e": {"Sn1": 1.7, "Sn2": 1.69, "Sn3": 1.61, "S1": -1.06, "S2": -1.05, "S3": -1.06, "S4": -1.04, "S5": -0.98, "S6": -1.18, "S7": -1.2, "S8": -1.18, "S9": -1.11, "S10": -1.19, "S11": -1.19, "S12": -1.2}, "mean_basin_volumes_Å3": {"Eu": 18.6, "Sn": 15.3, "S": 26.9}}, "structure": {"cell": {"a": 3.938, "b": 20.267, "c": 11.568}, "sites": [["Eu", "2a", 0, 0.0889, 0], ["Eu", "2a", 0, 0.1028, 0.3669], ["Eu", "2a", 0, 0.2603, 0.7817], ["Eu", "2a", 0, 0.3819, 0.4089], ["Eu", "2a", 0, 0.4123, 0.038], ["Sn", "2b", 0.5, 0.09, 0.6754], ["Sn", "2b", 0.5, 0.2488, 0.1885], ["Sn", "2b", 0.5, 0.4241, 0.6951], ["S", "2a", 0, 0.0226, 0.7604], ["S", "2a", 0, 0.1617, 0.5955], ["S", "2a", 0, 0.2442, 0.3379], ["S", "2a", 0, 0.2553, 0.0423], ["S", "2a", 0, 0.4902, 0.7551], ["S", "2b", 0.5, 0.0236, 0.4899], ["S", "2b", 0.5, 0.1234, 0.1837], ["S", "2b", 0.5, 0.1606, 0.8553], ["S", "2b", 0.5, 0.3195, 0.5905], ["S", "2b", 0.5, 0.3548, 0.8761], ["S", "2b", 0.5, 0.3729, 0.2166], ["S", "2b", 0.5, 0.4794, 0.4993]], "relaxed_in": "r²SCAN", "starting_structure": "a measured one from the Crystallography Open Database"}, "ground_state": {"method": "r²SCAN", "program": "our DFT code", "energy_above_hull_meV_per_atom": 0, "magnetic_order": "ferromagnetic", "kind_of_order_is_decided_in_this_method": false}, "notes_on_the_results": {"notes": ["The remaining notes are on the crystal's structure and ground state.", "The magnetic order is undecided, since the lowest states are too close to rank with confidence.", "r²SCAN puts europium's filled 4f states too high, which often closes a gap, and then makes its magnetic order unreliable. In that functional the crystal's electrons nearly fill whole bands, so the real one may well be a semiconductor.", "Spin–orbit coupling takes the ground state's density of states at the Fermi level from 1.05 to 1.27 per eV per atom. So large a change may come from a sharp peak, and is then unreliable."]}, "run_times": {"this_property": ["Our DFT code, r²SCAN single point with Bader charges, with its SCF unconverged (40 atoms, 108 k-points, spin-polarised): 35 min on 16 vCPUs (Intel Xeon).", "Our DFT code, r²SCAN single point with Bader charges (40 atoms, 108 k-points, spin-polarised): 70 min on 32 vCPUs (Intel Xeon).", "Together these used 46 vCPU-hours."]}}